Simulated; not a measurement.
{"formula": "Ca2NiZn", "space_group": "P2_1/m", "property": "optical response and colour of a metal", "method": {"name": "r²SCAN", "program": "dft", "known_error": "In our tests on 21 metals, its reflectance near 633 nm missed the measured one by 4 percentage points in the median, but by 19 to 28 in copper, TiN and AuAl₂, and in an earlier test by 38 in VN."}, "notes": ["The spectrum is that of independent particles, without local fields or spin–orbit coupling. The free electrons' damping isn't calculated, but taken as 0.1 eV. The transitions between bands are smeared by 0.1 eV, and their lifetimes, which would smooth peaks and dips, are left out.", "A reflectance is a flat surface's at normal incidence, and the colour is that of its mirror reflection in daylight. They and ε are means over polarisations. The film is free-standing and has that mean ε, and the sunlight is AM1.5G. The sphere is far smaller than the wavelength, and a value for a range is a mean over photon energy. The dip is the lowest clear local minimum from 390 to 750 nm, and its place is only rough.", "The lowest plasmon is taken as the first energy at which ε₁ rises through zero with an ε₂ under 2, or under 5 if that zero is sharp. The strongest peak of energy loss can lie far higher."], "values": {"unscreened_plasma_energy_of_free_electrons_eV": 4.31, "least_unscreened_plasma_energy_over_polarisations_eV": 3.11, "polarisation_of_plasmon_and_onset": "in the direction in which the crystal conducts best", "lowest_plasmon_eV": 5.73, "interband_onset_eV": null, "reflectance_percent": {"450 nm": 56, "550 nm": 61, "633 nm": 59, "650 nm": 58}, "permittivity_at_633_nm": {"ε1": -6.1, "ε2": 15}, "dip_in_reflectance": {"wavelength_nm": 470, "reflectance_percent": 55}, "interband_ε2": {"0.5 eV": 45, "0.75 eV": 35, "1 eV": 25, "1.25 eV": 17, "1.5 eV": 14, "2 eV": 14, "3 eV": 7.1, "5 eV": 2.7}, "plasmonic_quality_−ε1/ε2_at_633_nm": 0.4, "colour_CIELAB": {"L*": 82, "a*": -1, "b*": 3, "C*": 3}, "sunlight_absorbed_by_an_opaque_piece_percent": 37, "daylight_through_a_10_nm_film_percent": 34, "width_of_hyperbolic_range_eV": 0.0, "absorption_of_a_small_sphere_in_water_um2_per_um3": {"400 to 700 nm": 24, "700 to 1350 nm": 7.1}, "mean_interband_ε2_from_800_to_2500_nm": 26}, "structure": {"cell": {"a": 5.825, "b": 4.16, "c": 8.319, "beta": 109.05}, "sites": [["Ca", "2e", 0.2013, 0.25, 0.4229], ["Ca", "2e", 0.7243, 0.25, 0.9347], ["Ni", "2e", 0.1778, 0.25, 0.7759], ["Zn", "2e", 0.6573, 0.25, 0.2785]], "relaxed_in": "r²SCAN", "starting_structure": "a calculated one from the Alexandria database"}, "ground_state": {"method": "r²SCAN", "program": "dft", "energy_above_hull_meV_per_atom": 17, "magnetic_order": "none"}, "notes_on_the_results": {"notes": ["The free electrons' plasma energy is 4.31 eV (5.5 along b, 3.9 at 42° from c and 3.1 at 23° from a). The plasmon is given for light polarised in the direction in which the crystal conducts best. With the transitions between bands, the lowest plasmon lies at 5.73 eV, where that polarisation's ε₁ rises through zero and ε₂, with the free electrons' part, is 1.8.", "Up to 8 eV, the mean ε₂ of the transitions between bands has local peaks of 2.7 at 5.0 eV and 2.5 at 6.4 eV. For light polarised in the direction in which the crystal conducts best, the ε₂ of the transitions between bands is already over 1 at 0.3 eV, the lowest energy that is looked at, so no onset is given. A clear window, in which it stays under 1 just above the plasmon, is looked for only where the plasmon lies under 5 eV.", "At 633 nm, by axis, ε is −10 + 14i along b, −4.9 + 14i at 54° from c and −3.1 + 17i at 35° from a. Depending on the polarisation, the reflectance runs from 55 to 66%, a contrast of 11 points.", "Between 0.5 and 5 eV, a small sphere of it in water absorbs with its most prominent peak at 4.06 eV, where its cross-section for each volume is 201 μm² per μm³ and ε is −3.2 + 1.4i for the polarisation that absorbs most. The sphere's plasmon needs ε₁ near −3.5 and a small ε₂.", "From 5.45 eV to 6.54 eV, ε₁ is negative for one polarisation and positive for another, and that is the widest of several such stretches. But to count as hyperbolic it has to be larger in size than ε₂ in both, and no such range is 0.05 eV wide. Within that stretch it comes nearest at 6.31 eV, where ε is −0.51 + 2.1i at 16° from a and 0.73 + 3.1i at 35° from c."]}, "run_times": {"this_property": ["r²SCAN single point with independent-particle optics (8 atoms, 320 k-points, 84 empty bands): 68 min on 4 vCPUs (AMD EPYC)."]}}